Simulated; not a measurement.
{"material": "Pd(001) on O-ended PtCoO₂(01−11) (delafossite structure)", "family": "metal films on metallic oxides", "design": {"metal": "Pd(001)", "substrate": "PtCoO2(01-11):O"}, "interface": "Pd(001) on O-ended PtCoO₂(01−11) (delafossite structure)", "metal_structure": "fcc", "model": "A clean film on a clean face, at 0 K. It is strained to a common cell with at least six of its atoms to a layer, and never to a smaller one or a multiple of that, even where the two lattices match, so it usually meets the face at many different sites. The work of adhesion is the work to part them, or twice the metal's surface energy if that is less. The contact angle follows from it by the Young–Dupré equation.", "method": "r²SCAN+rVV10 with PAW at 450 eV, in the DFT code. The learned potential PET-MAD searched for the face's reconstruction and the film's placing, and DFT relaxed the lowest that it found, with the ceramic's lower half held and the film's outer layers rigid. There is no dipole correction. Each material's crystal and surface energy, and an insulator's band edges, were calculated once beforehand, and aren't among this design's timed runs.", "check_against_measurements": {"summary": "No measurement of wetting was found for these crystals, so the values are unchecked. On insulating oxides and halides, the same method's changes were 0.73 J/m² off, against 0.84 for predicting none.", "properties": {}}, "known_limit": "There is no Hubbard U, and no spin unless the metal is a magnet, so the oxide's metal ions at the cut face may be poorly described.", "warnings": ["This face's ending names its highest atoms, or an ionic crystal's highest cation, which needn't make up its whole outer plane.", "To fit the cell, the film is strained by over 7% in one direction, far more than a thick film would hold. The work to part is that strained film's, while the metal's surface energy, which sets the contact angle and caps the work of adhesion, is the unstrained one."], "caution": "Some of these results are doubtful; see the notes after them.", "work_of_adhesion_J_per_m2": 2.22, "work_to_part_J_per_m2": 2.22, "work_to_part_before_sides_relax_J_per_m2": 2.8, "work_to_part_by_PET_MAD_J_per_m2": 1.65, "given_back_as_sides_relax_J_per_m2": {"film": 0.41, "ceramic": 0.17}, "contact_angle_degrees": 87, "metal_surface_energy_J_per_m2": 2.1, "ceramic_surface_energy_mean_of_both_faces_J_per_m2": 2.37, "first_layer_above_highest_ceramic_atom_angstrom": 1.41, "first_layer_to_nearest_ceramic_atom": {"Pd–Co": {"least_angstrom": 2.53, "mean_angstrom": 3.21, "film_atoms": 14, "film_atoms_near_the_least": 4, "near_means_within_angstrom": 0.35}, "Pd–O": {"least_angstrom": 2.02, "mean_angstrom": 2.55, "film_atoms": 14, "film_atoms_near_the_least": 6, "near_means_within_angstrom": 0.35}, "Pd–Pt": {"least_angstrom": 2.49, "mean_angstrom": 3.03, "film_atoms": 14, "film_atoms_near_the_least": 4, "near_means_within_angstrom": 0.35}}, "in_the_top_angstrom_of_a_cell_of_the_bare_face": "3 O, 1 Pt and 1 Co", "area_angstrom2": 100.8, "film_principal_strains": [0.0455, -0.0905], "angle_as_laid_between_film_shortest_in_plane_bond_and_face_shortest_repeat_degrees": 29.0, "k_mesh": [5, 2, 1], "crystals": ["PtCoO₂ is indexed in R-3m, with a = 2.811 Å, c = 17.763 Å, as DFT relaxed it. It started from the Materials Project's entry mp-19210, which PET-MAD relaxed first."], "structure_relaxed_by_PET_MAD": {"cell_angstrom": [[0.439, -5.606, 0.0], [17.765, 2.803, 0.0], [0.0, 0.0, 27.026]], "elements": ["Co", "Co", "O", "O", "Pt", "Pt", "O", "O", "Co", "Co", "O", "O", "Pt", "Pt", "O", "O", "Co", "Co", "O", "O", "Pt", "Pt", "O", "O", "Co", "Co", "O", "O", "Pt", "Pt", "O", "O", "Co", "Co", "O", "O", "Pt", "Pt", "O", "O", "Co", "Co", "O", "O", "Pt", "Pt", "O", "O", "Co", "Co", "O", "O", "Pt", "Pt", "O", "O", "Co", "Co", "O", "O", "Pt", "Pt", "O", "O", "Co", "Co", "O", "O", "Pt", "Pt", "O", "O", "Co", "Co", "O", "O", "Pt", "Pt", "O", "O", "Co", "Co", "O", "O", "Pt", "Pt", "O", "O", "Pd", "Pd", "Pd", "Pd", "Pd", "Pd", "Pd", "Pd", "Pd", "Pd", "Pd", "Pd", "Pd", "Pd", "Pd", "Pd", "Pd", "Pd", "Pd", "Pd", "Pd", "Pd", "Pd", "Pd", "Pd", "Pd", "Pd", "Pd", "Pd", "Pd", "Pd", "Pd", "Pd", "Pd", "Pd", "Pd", "Pd", "Pd", "Pd", "Pd", "Pd", "Pd", "Pd", "Pd", "Pd", "Pd", "Pd", "Pd", "Pd", "Pd", "Pd", "Pd", "Pd", "Pd", "Pd", "Pd"], "positions_angstrom": [[9.431, -3.489, 5.5], [9.211, -0.686, 5.5], [14.099, 1.105, 5.539], [14.318, -1.698, 5.539], [12.17, 0.954, 5.855], [12.39, -1.849, 5.855], [10.164, 0.798, 6.032], [10.384, -2.005, 6.032], [15.411, -3.022, 6.208], [15.191, -0.22, 6.208], [2.602, -4.026, 6.358], [2.383, -1.223, 6.358], [0.674, -4.178, 6.679], [0.455, -1.375, 6.679], [16.217, 1.271, 6.847], [16.437, -1.532, 6.847], [3.262, 0.256, 7.014], [3.482, -2.547, 7.014], [8.669, -3.55, 7.162], [8.45, -0.747, 7.162], [6.712, -3.704, 7.443], [6.492, -0.901, 7.443], [4.732, -3.859, 7.647], [4.512, -1.056, 7.647], [9.426, 0.739, 7.807], [9.646, -2.063, 7.807], [14.764, -3.073, 7.95], [14.544, -0.27, 7.95], [12.799, -3.226, 8.217], [12.579, -0.424, 8.217], [10.829, -3.38, 8.471], [10.61, -0.578, 8.471], [15.505, 1.216, 8.6], [15.725, -1.587, 8.6], [2.624, 0.206, 8.758], [2.844, -2.597, 8.758], [0.658, 0.052, 9.023], [0.878, -2.751, 9.023], [16.894, -2.905, 9.287], [16.674, -0.103, 9.287], [4.023, -3.915, 9.418], [3.803, -1.112, 9.418], [8.696, 0.682, 9.549], [8.916, -2.121, 9.549], [6.727, 0.527, 9.82], [6.947, -2.275, 9.82], [4.753, 0.371, 10.114], [4.972, -2.429, 10.122], [10.079, -3.427, 10.24], [9.862, -0.624, 10.237], [14.739, 1.152, 10.33], [14.96, -1.652, 10.329], [12.768, 1.008, 10.614], [12.987, -1.796, 10.61], [10.801, 0.866, 10.926], [11.023, -1.94, 10.922], [16.125, -2.971, 10.99], [15.906, -0.17, 10.986], [3.318, -3.976, 11.172], [3.094, -1.18, 11.175], [1.326, -4.139, 11.308], [1.105, -1.347, 11.317], [16.864, 1.31, 11.612], [17.089, -1.488, 11.604], [4.061, 0.306, 11.932], [4.289, -2.49, 11.951], [9.334, -3.443, 11.997], [9.121, -0.646, 11.984], [7.362, -3.646, 12.271], [7.151, -0.839, 12.272], [5.447, -3.816, 12.542], [5.231, -0.994, 12.573], [10.042, 0.85, 12.702], [10.27, -1.948, 12.702], [15.359, -3.024, 12.733], [15.15, -0.24, 12.727], [13.381, -3.159, 13.001], [13.182, -0.354, 13.005], [11.408, -3.277, 13.347], [11.219, -0.457, 13.314], [16.133, 1.253, 13.349], [16.364, -1.537, 13.361], [3.216, 0.249, 13.564], [3.482, -2.606, 13.621], [1.296, 0.029, 13.556], [1.549, -2.785, 13.595], [17.536, -2.876, 13.846], [17.334, -0.063, 13.883], [14.086, -4.428, 15.291], [13.229, -1.835, 15.358], [11.444, -5.757, 15.363], [16.689, -3.119, 15.679], [15.528, -0.719, 15.59], [19.432, -1.806, 15.861], [18.484, -5.087, 15.826], [24.225, -3.085, 14.972], [21.951, -1.026, 15.341], [21.568, -3.928, 15.215], [26.565, -1.742, 14.779], [24.364, -0.172, 14.999], [28.662, -0.258, 15.406], [26.945, -4.381, 14.738], [13.942, -5.945, 17.543], [12.522, -3.757, 17.472], [11.03, -1.582, 17.59], [16.421, -4.748, 17.664], [14.916, -2.576, 17.521], [18.992, -3.551, 17.711], [17.456, -1.36, 17.628], [23.191, -4.58, 17.314], [21.518, -2.475, 17.519], [20.249, 0.011, 17.487], [25.556, -3.36, 17.318], [23.937, -1.319, 17.408], [27.869, -2.126, 17.469], [26.337, -0.039, 17.27], [14.528, -4.26, 19.58], [13.071, -2.058, 19.58], [12.053, -5.461, 19.58], [17.003, -3.059, 19.58], [15.546, -0.856, 19.58], [19.478, -1.857, 19.58], [18.46, -5.261, 19.58], [23.41, -2.858, 19.58], [21.953, -0.656, 19.58], [20.935, -4.06, 19.58], [25.885, -1.657, 19.58], [24.428, 0.545, 19.58], [28.36, -0.456, 19.58], [27.342, -3.859, 19.58], [14.019, -5.961, 21.526], [12.562, -3.759, 21.526], [11.104, -1.557, 21.526], [16.494, -4.76, 21.526], [15.037, -2.558, 21.526], [18.969, -3.559, 21.526], [17.512, -1.357, 21.526], [22.901, -4.56, 21.526], [21.444, -2.358, 21.526], [19.987, -0.156, 21.526], [25.376, -3.359, 21.526], [23.919, -1.157, 21.526], [27.851, -2.158, 21.526], [26.394, 0.044, 21.526]]}, "structure_relaxed_by_DFT": {"cell_angstrom": [[0.439, -5.606, 0.0], [17.765, 2.803, 0.0], [0.0, 0.0, 27.026]], "elements": ["Co", "Co", "O", "O", "Pt", "Pt", "O", "O", "Co", "Co", "O", "O", "Pt", "Pt", "O", "O", "Co", "Co", "O", "O", "Pt", "Pt", "O", "O", "Co", "Co", "O", "O", "Pt", "Pt", "O", "O", "Co", "Co", "O", "O", "Pt", "Pt", "O", "O", "Co", "Co", "O", "O", "Pt", "Pt", "O", "O", "Co", "Co", "O", "O", "Pt", "Pt", "O", "O", "Co", "Co", "O", "O", "Pt", "Pt", "O", "O", "Co", "Co", "O", "O", "Pt", "Pt", "O", "O", "Co", "Co", "O", "O", "Pt", "Pt", "O", "O", "Co", "Co", "O", "O", "Pt", "Pt", "O", "O", "Pd", "Pd", "Pd", "Pd", "Pd", "Pd", "Pd", "Pd", "Pd", "Pd", "Pd", "Pd", "Pd", "Pd", "Pd", "Pd", "Pd", "Pd", "Pd", "Pd", "Pd", "Pd", "Pd", "Pd", "Pd", "Pd", "Pd", "Pd", "Pd", "Pd", "Pd", "Pd", "Pd", "Pd", "Pd", "Pd", "Pd", "Pd", "Pd", "Pd", "Pd", "Pd", "Pd", "Pd", "Pd", "Pd", "Pd", "Pd", "Pd", "Pd", "Pd", "Pd", "Pd", "Pd", "Pd", "Pd"], "positions_angstrom": [[9.431, -3.489, 5.5], [9.211, -0.686, 5.5], [14.099, 1.105, 5.539], [14.318, -1.698, 5.539], [12.17, 0.954, 5.855], [12.39, -1.849, 5.855], [10.164, 0.798, 6.032], [10.384, -2.005, 6.032], [15.411, -3.022, 6.208], [15.191, -0.22, 6.208], [2.602, -4.026, 6.358], [2.383, -1.223, 6.358], [0.674, -4.178, 6.679], [0.455, -1.375, 6.679], [16.217, 1.271, 6.847], [16.437, -1.532, 6.847], [3.262, 0.256, 7.014], [3.482, -2.547, 7.014], [8.669, -3.55, 7.162], [8.45, -0.747, 7.162], [6.712, -3.704, 7.443], [6.492, -0.901, 7.443], [4.732, -3.859, 7.647], [4.512, -1.056, 7.647], [9.426, 0.739, 7.807], [9.646, -2.063, 7.807], [14.764, -3.073, 7.95], [14.544, -0.27, 7.95], [12.799, -3.226, 8.217], [12.579, -0.424, 8.217], [10.829, -3.38, 8.471], [10.61, -0.578, 8.471], [15.505, 1.216, 8.6], [15.725, -1.587, 8.6], [2.624, 0.206, 8.758], [2.844, -2.597, 8.758], [0.658, 0.052, 9.023], [0.878, -2.751, 9.023], [16.894, -2.905, 9.287], [16.674, -0.103, 9.287], [4.023, -3.915, 9.418], [3.803, -1.112, 9.418], [8.696, 0.682, 9.549], [8.916, -2.121, 9.549], [6.727, 0.527, 9.82], [6.947, -2.275, 9.82], [4.76, 0.374, 10.113], [4.979, -2.43, 10.118], [10.081, -3.428, 10.24], [9.863, -0.626, 10.238], [14.732, 1.149, 10.328], [14.952, -1.654, 10.326], [12.763, 1.008, 10.607], [12.982, -1.796, 10.603], [10.804, 0.864, 10.916], [11.025, -1.942, 10.912], [16.122, -2.973, 10.986], [15.903, -0.173, 10.985], [3.312, -3.975, 11.169], [3.09, -1.177, 11.171], [1.322, -4.139, 11.322], [1.102, -1.348, 11.327], [16.869, 1.307, 11.6], [17.095, -1.492, 11.591], [4.064, 0.309, 11.928], [4.291, -2.486, 11.944], [9.338, -3.45, 11.975], [9.123, -0.653, 11.968], [7.357, -3.641, 12.225], [7.148, -0.834, 12.239], [5.442, -3.811, 12.57], [5.23, -0.99, 12.592], [10.041, 0.842, 12.688], [10.268, -1.957, 12.691], [15.362, -3.026, 12.705], [15.154, -0.236, 12.705], [13.38, -3.161, 12.967], [13.178, -0.354, 12.964], [11.415, -3.286, 13.331], [11.222, -0.467, 13.295], [16.12, 1.253, 13.342], [16.357, -1.539, 13.35], [3.218, 0.261, 13.56], [3.49, -2.582, 13.621], [1.289, 0.036, 13.547], [1.548, -2.769, 13.585], [17.528, -2.878, 13.847], [17.332, -0.067, 13.868], [14.075, -4.42, 15.252], [13.192, -1.83, 15.316], [11.4, -5.754, 15.312], [16.667, -3.116, 15.656], [15.487, -0.73, 15.581], [19.431, -1.791, 15.837], [18.413, -5.11, 15.796], [24.242, -3.16, 14.958], [21.912, -0.998, 15.263], [21.594, -3.914, 15.181], [26.572, -1.788, 14.754], [24.369, -0.254, 14.902], [28.637, -0.262, 15.363], [26.93, -4.409, 14.742], [13.927, -5.938, 17.485], [12.495, -3.775, 17.414], [11.044, -1.587, 17.536], [16.414, -4.748, 17.619], [14.888, -2.581, 17.475], [19.022, -3.561, 17.644], [17.442, -1.383, 17.574], [23.186, -4.613, 17.263], [21.572, -2.469, 17.44], [20.253, -0.001, 17.439], [25.534, -3.398, 17.296], [23.988, -1.296, 17.344], [27.842, -2.16, 17.429], [26.371, -0.039, 17.241], [14.534, -4.268, 19.498], [13.077, -2.066, 19.498], [12.059, -5.47, 19.498], [17.009, -3.067, 19.498], [15.552, -0.865, 19.498], [19.484, -1.866, 19.498], [18.466, -5.27, 19.498], [23.417, -2.867, 19.498], [21.959, -0.665, 19.498], [20.942, -4.068, 19.498], [25.892, -1.666, 19.498], [24.434, 0.536, 19.498], [28.367, -0.465, 19.498], [27.349, -3.868, 19.498], [14.025, -5.97, 21.444], [12.568, -3.768, 21.444], [11.111, -1.566, 21.444], [16.5, -4.769, 21.444], [15.043, -2.567, 21.444], [18.975, -3.568, 21.444], [17.518, -1.366, 21.444], [22.908, -4.569, 21.444], [21.45, -2.367, 21.444], [19.993, -0.164, 21.444], [25.383, -3.368, 21.444], [23.926, -1.165, 21.444], [27.858, -2.166, 21.444], [26.4, 0.036, 21.444]]}, "notes_on_the_results": {"warnings": ["The first layer's atoms have moved sideways against one another by 0.5 Å in rms, so that layer has turned or rearranged under the rest of the film, and the results are for that structure. In PET-MAD this placing takes 1.65 J/m² to part, against a median of 1.65 for all 16."]}, "run_times": ["search of a film's placings with PET-MAD (144 atoms): 112 s on 16 vCPUs (Intel Xeon).", "r²SCAN+rVV10 relaxation of a slab, 5 runs (56 to 144 atoms): 101 to 1,176 s each on 16 vCPUs (AMD EPYC, Intel Xeon)."]}